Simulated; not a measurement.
{"formula": "SnVS2", "space_group": "R-3m", "property": "band gap", "method": {"name": "HSE06, without phonons or spin–orbit coupling", "program": "dft", "known_error": "In our tests HSE06 left no gap in two magnets that are measured to have one of about 1 eV or more."}, "notes": ["The calculation keeps the crystal's symmetry, so it could miss a gap that needs orbitals or charges to order, or atoms to pair.", "The remaining notes are on the crystal's structure and ground state.", "Without a U, r²SCAN can turn an insulating sulfide or selenide with moments into a metal, as r²SCAN did GaV₄S₈ in our tests, though most such metals had no gap in HSE06 either.", "r²SCAN can give a metal moments that are too large, or that the real one lacks, and can choose the wrong order."], "caution": "The crystal's structure or ground state is in some doubt; see the notes after the results.", "structure": {"cell": {"a": 3.387, "c": 24.926}, "sites": [["Sn", "3a", 0, 0, 0], ["V", "3b", 0, 0, 0.5], ["S", "6c", 0, 0, 0.111]], "relaxed_in": "r²SCAN", "starting_structure": "a calculated one from the Alexandria database"}, "values": {"band_gap_eV": 0.0}, "ground_state": {"method": "r²SCAN", "program": "dft", "energy_above_hull_meV_per_atom": 104, "band_gap_eV": 0.0, "band_gap_with_spin_orbit_eV": 0.0, "magnetic_order": "antiferromagnetic"}, "notes_on_the_results": {"notes": ["The remaining notes are on the crystal's structure and ground state.", "Another structure of this formula, one built by analogy with a form of SnTaS₂, in space group P6_3/mmc, lies 12 meV per atom below the crystal.", "In its magnetic order, a distortion strains the crystal by up to 1.5% and shifts atoms by up to 0.01 Å, which is averaged out in the structure that is given."]}, "run_times": {"this_property": ["HSE06 single point with band energies, 2 runs (8 atoms, 135 k-points, bands at 10 k-points, spin-polarised): 41 to 42 s each on 16 vCPUs (AMD EPYC).", "PBEsol+U single point, 6 runs (8 atoms, 25 k-points, spin-polarised): 6 to 9 s each on 4 vCPUs (Intel Xeon), summing to 43 s.", "PBEsol+U search for the lowest filling of the orbitals (8 atoms, 25 k-points, spin-polarised, light settings): 23 s on 4 vCPUs (Intel Xeon).", "Together these used 27 vCPU-minutes."]}}